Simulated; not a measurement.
{"formula": "CN5S5O3F", "space_group": "P-1", "property": "relaxed structure and formation energy", "method": {"name": "r²SCAN+rVV10", "program": "dft", "known_error": "On crystals of molecules or chains in our tests, it missed measured formation enthalpies by 0.07 eV per atom and volumes by 3% on average. Its competing phases and elements may have used any of our builds. Put on one zero, their energies agreed within 0.13 meV per atom in nine of ten, but about one magnetic run in fifty ended in another state."}, "notes": ["A learned potential took the relaxation's first steps, and DFT finished it. No distortion of lower symmetry was looked for, except any that an order of spins or orbitals brings, so the crystal may be unstable against one.", "The hull is built from a list of measured and predicted phases of these elements, in the same method. Most of those were relaxed by a learned potential and then loosely by DFT, which in a few left the potential's cell as it was.", "The cohesive energy is relative to free atoms, and not to free molecules.", "A label such as N1 counts that element's sites, in the structure's order.", "Our list of phases has no other structure of this formula, so none was compared."], "caution": "Some of these results are doubtful; see the notes after them.", "structure": {"cell": {"a": 7.045, "b": 7.932, "c": 8.397, "alpha": 95.8, "beta": 94.7, "gamma": 105.35}, "sites": [["C", "2i", 0.1082, 0.0224, 0.1914], ["N", "2i", 0.0335, 0.353, 0.6638], ["N", "2i", 0.0821, 0.8457, 0.1087], ["N", "2i", 0.2883, 0.1253, 0.1762], ["N", "2i", 0.348, 0.8299, 0.4221], ["N", "2i", 0.4397, 0.7932, 0.1161], ["S", "2i", 0.0975, 0.3212, 0.8412], ["S", "2i", 0.1468, 0.7108, 0.4672], ["S", "2i", 0.2506, 0.7893, -0.0013], ["S", "2i", 0.3447, 0.3262, 0.2444], ["S", "2i", 0.5077, 0.8272, 0.2998], ["O", "2i", 0.0287, 0.9527, 0.7387], ["O", "2i", 0.2074, 0.4205, 0.1926], ["O", "2i", 0.4488, 0.5977, 0.7635], ["F", "2i", 0.3251, 0.3264, 0.4324]], "relaxed_in": "r²SCAN+rVV10", "before_relaxation": {"source": "a measured one from the Crystallography Open Database", "space_group": "P-1", "cell": {"a": 7.043, "b": 8.047, "c": 8.622, "alpha": 95.68, "beta": 93.55, "gamma": 105.44}, "sites": [["C", "2i", 0.1052, 0.0209, 0.1932], ["N", "2i", 0.0417, 0.3525, 0.6654], ["N", "2i", 0.0837, 0.8464, 0.1144], ["N", "2i", 0.2841, 0.124, 0.1723], ["N", "2i", 0.3345, 0.8364, 0.4208], ["N", "2i", 0.4415, 0.7996, 0.1262], ["S", "2i", 0.0969, 0.3205, 0.8398], ["S", "2i", 0.1343, 0.715, 0.4623], ["S", "2i", 0.2556, 0.7933, 0.0102], ["S", "2i", 0.3392, 0.3208, 0.2411], ["S", "2i", 0.4997, 0.8329, 0.3047], ["O", "2i", 0.0326, 0.9582, 0.7398], ["O", "2i", 0.1995, 0.4102, 0.1987], ["O", "2i", 0.4602, 0.6017, 0.7772], ["F", "2i", 0.3298, 0.3196, 0.4209]]}}, "values": {"formation_energy_eV_per_atom": -0.204, "energy_above_hull_meV_per_atom": 366, "cohesive_energy_eV_per_atom": 3.97, "band_gap_eV": 1.85, "gap_is_direct": false, "least_direct_gap_eV": 1.94, "density_g_per_cm3": 2.3, "volume_Å3_per_atom": 14.91, "magnetic_order": "none", "dimensions_of_bonding": 0, "is_polar": false, "nearest_neighbours_Å": {"C–O": 1.22, "C–N": 1.34, "S–O": 1.43, "N–S": 1.55, "S–F": 1.6}, "neighbours": {"C": "1 O at 1.22 Å and 2 N at 1.34 and 1.46 Å", "N1, N4 and N5": "2 S at 1.55 to 1.59 Å (138 to 141° apart)", "N2": "1 C at 1.46 Å and 2 S at 1.68 and 1.69 Å", "N3": "1 C at 1.34 Å and 1 S at 1.57 Å (C–N–S 119°)", "S1, S2, S3 and S5": "2 N at 1.55 to 1.69 Å (108 to 119° apart)", "S4": "2 O at 1.43 and 1.44 Å, 1 N at 1.57 Å and 1 F at 1.60 Å", "O1": "1 C at 1.22 Å", "O2 and O3": "1 S at 1.43 to 1.44 Å", "F": "1 S at 1.60 Å"}, "lowest_mixture_of_other_formulas": [{"formula": "N2", "space_group": "P4_2/mnm", "share_of_atoms": 0.333, "formation_energy_eV_per_atom": -0.047, "structure_is_from": "the Materials Project"}, {"formula": "S", "share_of_atoms": 0.3}, {"formula": "CO2", "space_group": "Pa-3", "share_of_atoms": 0.2, "formation_energy_eV_per_atom": -1.384, "structure_is_from": "the Materials Project"}, {"formula": "SO2F2", "space_group": "P4_12_12", "share_of_atoms": 0.167, "formation_energy_eV_per_atom": -1.669, "structure_is_from": "the Materials Project"}], "energy_above_that_mixture_meV_per_atom": 366}, "measured": ["The calculation began from the structure of COD 1537332 (Zeitschrift für anorganische und allgemeine Chemie 447, 179, 1978).", "Measured: volume 15.56 Å³/atom (diffraction)."], "notes_on_the_results": {"notes": ["Through its 2 N and 1 O, C shares corners with 3 S. Through their 2 N, S1 and S3 each share corners with 1 C and 2 S (S–N–S 117 to 139°). Through their 2 N, S2 and S5 each share corners with 2 S (S–N–S 138 to 141°). Through its 1 N, 2 O and 1 F, S4 shares a corner with 1 C.", "The strongest bonds, judged by their lengths, form separate CN₅S₅O₃F groups, and the shortest contact between those is S–O at 2.96 Å.", "The formation energy is relative to graphite, N₂ molecules, orthorhombic S₈, O₂ molecules and F₂ molecules.", "No moments survive from a start with parallel spins.", "The band gap is indirect, from the zone-boundary point k = (0.5, 0, 0) to a point near k = (−0.11, 0.03, 0.12). The least direct gap lies at a point near k = (−0.38, 0.07, 0.14). Here k is in the reciprocal axes of the conventional cell.", "In our tests on crystals of molecules, so narrow a gap in r²SCAN+rVV10 was typically 25 to 40% narrower than HSE06's, which may itself be too narrow."]}, "run_times": {"relaxation_and_ground_state": ["The learned potential PET-MAD, first guess at the structure, which DFT may not use (30 atoms): 21 s on 4 vCPUs (AMD EPYC).", "r²SCAN+rVV10 single point (30 atoms, 24 k-points, spin-polarised): 12 s on 16 vCPUs (Intel Xeon).", "r²SCAN+rVV10 relaxation, 2 runs (30 atoms): 27 s (96 k-points, 2 steps) and 43 s (24 k-points, 14 steps) on 16 vCPUs (Intel Xeon).", "r²SCAN+rVV10 single point with band energies, 3 runs (30 atoms, 24 k-points): from 22 s (bands at 37 k-points) to 42 s (bands at 15 k-points) on 16 vCPUs (Intel Xeon), summing to 91 s.", "Together these used 48 vCPU-minutes."]}}